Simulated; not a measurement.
{"defect": "Al in place of Ga", "place": "1.0 Å into the GaN from interface 1, the Ga face, (0001), of GaN under Al₀.₂₅Ga₀.₇₅N", "stack": "Al₀.₂₅Ga₀.₇₅N on GaN(0001)", "series": ["Al on the Ga site of GaN in a stack of Al₀.₂₅Ga₀.₇₅N on GaN(0001), by its depth at interface 1, the Ga face, (0001), of GaN under Al₀.₂₅Ga₀.₇₅N"], "model": "The clean cell has 320 atoms and is 12.7 × 11.0 Å in the plane. It repeats 13 Å of GaN and 13 Å of Al₀.₂₅Ga₀.₇₅N, with no vacuum. The cell is a coherent (0001) superlattice of 13 Å of GaN and 13 Å of Al₀.₂₅Ga₀.₇₅N, with GaN's r²SCAN lattice constant in the plane (a = 3.184 Å). The Al₀.₂₅Ga₀.₇₅N is stretched by 0.7%. An alloy is ordered, so that each site's four neighbours have their sublattice's mean composition, and its band edges differ somewhat from a random one's. The stack has no carriers to screen its interfaces' polarisation charges, so each layer has a field, and there is no electron gas. It was built from the ideal lattices, and r²SCAN relaxed its atoms and its period.", "method": "Plane-wave PAW DFT in our DFT code, with waves that fade out about a cutoff of 510 eV and end at 561, the one k-point (¼, ¼, ¼) and 0.01 eV of Gaussian smearing. The meta-GGA r²SCAN and the screened hybrid HSE06 each relaxed all the atoms, at a fixed lattice. The learned potential PET-MAD, which knows no charge, relaxed 52 starts near this site and proposed 12 forms. Rough neutral single points, and then the relaxed states' orbitals, suggested which charges could be stable with the Fermi level between about -0.3 and 3.5 eV on HSE06's scale below. No charge past ±4 was tried, nor past ±2 in a cell that differs from the clean one only by an O atom or an added H. r²SCAN relaxed the likeliest forms, and some that were built by rule, with the charge +2, +1, 0 or −1. In each charge that it held, it also relaxed any new form among the lowest two that another learned potential found from those forms and 32 or more distortions. That search had two rounds, whose starts and forms are counted together, repeats included. The second had more and other distortions, and handed up to twice as many forms to r²SCAN. HSE06 relaxed the lowest of them and further starts, with the charge 0 or −1. Each charge's lowest state was then solved again, in every functional, with a free spin and a search for lower electronic states. A charge counts only if it stays at the defect. Its periodic images are removed by this study's own solution of Komsa and Pasquarello's model, with a Gaussian charge and a fitted dipole between layers of calculated permittivity, lined up at the far atoms. As a check, HSE06 relaxed each state again in a cell of twice the area, without that search. A layer's band edges are calculated apart, in the same functional on a k-mesh, and lined up by the potential at its inner atoms. They are the bulk material's, and lack a thin layer's confinement, though a monolayer's are those of the lone sheet. A crystal's have r²SCAN's shift from spin–orbit coupling, which nothing else has, and a glass's lie in the tails of its bands. No energy has vibrations or temperature.", "known_errors": "Against 10 measured levels of dangling bonds at Si and SiC under SiO₂, HSE06 was 0.58 eV off on average (28% of the gap). That failed our check, as it did no better between like cases than predicting no change. On Si its +1/0 levels were on average 0.31 eV too low (28%), and its 0/−1 levels 0.13 eV too high (12%). On SiC those of a C adatom over a second-layer C, which may not be the measured centre, were 2.01 eV too high (62%). Against 46 measured levels of main-group defects in bulk crystals, placed in the middle of such stacks' channels, HSE06 gave a value for 43, and was 0.13 eV off on average (7% of the gap). That missed our marks, but beat predicting no change between like cases. Against 24 measured levels of transition metals placed likewise, HSE06 was 0.18 eV off on average (13% of the gap). That passed our check. Against 7 measured valence offsets of heterojunctions, HSE06 was 0.12 eV off on average (23% of their size). That missed our marks, but beat predicting no change between like cases. HSE06's isotropic hyperfine couplings were a median of 22% from 9 measured ones. That missed our marks, but beat predicting no change between like cases. A 4×4 k-mesh moved r²SCAN's formation energies of seven defects by up to 0.03 eV (about 1%) in a stack on Si that is 12 Å wide, and a Si vacancy's by 0.18 eV (about 5%) in one of 11 Å. The search for forms had one round unless the method says two, and it can miss a lower one, above all in a glass. After one round, a harder search put some charge over 0.1 eV lower in r²SCAN in 18 of 70 random defects, by 0.55 eV on average (19% of those formation energies) and up to 1.3. After two, a third round did so in 8 of 50 others, by 0.47 eV on average (23% of those formation energies) and up to 1.0. A state with fewer than two unpaired electrons had our DFT code's light search for lower electronic states, and its standard one lowered none of 180 such states. In 139 defects, VASP's r²SCAN levels on the same structures differed by 0.02 eV on average (0.8% of the first layer's HSE06 gap).", "notes": ["None of the other charges that were tried gave HSE06 a deep level in that range. This cell can't show a shallow level."], "conventions": "Edges, levels and orbitals count from each functional's own valence edge of GaN, where that layer comes nearest to the defect. A formation energy has the Fermi level there, and exchanges atoms with fcc Al and α-Ga. A solid element has its r²SCAN structure, a dense k-mesh, and no spin unless it's Cr, Mn, Fe, Co or Ni. A hybrid's energy for a metal is a doubtful zero, as the program often warned there of an unstable state, and its search lowered Co and Ni by 0.1 to 0.3 eV an atom. Atoms keep their numbers in the clean stack. The near atoms' places count from the defect's centre, with z across the layers. Each is at its periodic image nearest that, so a bond may cross the cell's edge. An IAO charge is an atom's charge in our DFT code's intrinsic atomic orbitals.", "the_site_in_the_clean_stack_in_HSE06": {"atoms": [{"atom": "Ga149", "bonds_angstrom": ["N 1.945", "N 1.945", "N 1.946", "N 1.961"], "bond_angles_degrees": [108.4, 109.6, 109.6, 109.6, 109.8, 109.8], "iao_charge": 0.85}]}, "band_edges_eV": {"HSE06": {"GaN": {"valence": 0.0, "conduction": 3.21}, "Al₀.₂₅Ga₀.₇₅N": {"valence": -0.22, "conduction": 3.49}}, "HISS": {"GaN": {"valence": 0.0, "conduction": 4.06}, "Al₀.₂₅Ga₀.₇₅N": {"valence": -0.25, "conduction": 4.35}}, "TASK": {"GaN": {"valence": 0.0, "conduction": 3.11}, "Al₀.₂₅Ga₀.₇₅N": {"valence": -0.23, "conduction": 3.44}}, "r²SCAN": {"GaN": {"valence": 0.0, "conduction": 2.36}, "Al₀.₂₅Ga₀.₇₅N": {"valence": -0.22, "conduction": 2.68}}, "G₀W₀ from HSE06, in the bulk crystal, on HSE06's scale, with no like correction to the defect's levels": {"known_error": "G₀W₀'s edges aren't shown to be better than the hybrids'. It has no vertex terms or vibrations, its gap of Si is 1.41 eV, or 26% over the 1.12 measured at room temperature, and a start from r²SCAN made seven crystals' gaps 6 to 15% narrower.", "GaN": {"valence": -0.8, "conduction": 3.11}, "Al₀.₂₅Ga₀.₇₅N": {"valence": -1.05, "conduction": 3.43}}}, "lowest held charges as the Fermi level rises through the gap of GaN": {"HSE06": ["0"], "HISS": ["0"], "TASK": ["0"], "r²SCAN": ["0"]}, "charge_states": [{"charge": "0", "formation_energy_eV": {"HSE06": -1.86, "HISS": -1.94, "r²SCAN": -1.92}, "in_HSE06": {"net_spin_moment_mu_B": 0, "atoms": [{"atom": "Al321", "bonds_angstrom": {"N129": 1.895, "N143": 1.896, "N137": 1.896, "N165": 1.91}, "bond_angles_degrees": [108.2, 109.5, 109.5, 109.7, 110.0, 110.0], "iao_charge": 1.08}], "new_bonds_angstrom": {"N129–Al321": 1.9, "N137–Al321": 1.9, "N143–Al321": 1.9, "N165–Al321": 1.91}, "largest_move_of_a_host_atom_angstrom": {"within 5 Å": 0.05, "beyond": 0.01}, "included_correction_for_periodic_images_eV": 0.0, "near_atoms_angstrom": {"Al321": [0.0, 0.0, 0.0], "N129": [1.55, 0.89, -0.62], "N143": [0.0, -1.79, -0.62], "N137": [-1.55, 0.89, -0.62], "N165": [0.03, 0.02, 1.91], "Al177": [1.58, 0.91, 2.55], "Ga185": [-1.59, 0.92, 2.57], "Ga191": [0.0, -1.83, 2.57], "Ga121": [-1.59, 0.91, -2.58], "Ga113": [1.58, 0.91, -2.58], "Ga127": [0.0, -1.83, -2.58], "Ga153": [1.58, 2.74, 0.0], "Ga157": [3.17, 0.0, 0.0], "Ga145": [-1.59, 2.75, -0.01], "Ga147": [1.58, -2.75, -0.01], "Ga156": [-1.59, -2.75, 0.0], "Ga158": [-3.18, 0.0, 0.0]}}, "change of HSE06's formation energy in a cell of twice the area, eV": 0.0}], "to_add_to_HSE06's_formation_energies_eV": {"with Ga from GaN that is in equilibrium with the element N": -1.12}, "charges_tried_and_not_held": {"HSE06": {"−1": "an electron lay in the stack's own empty states, wholly or in part"}, "r²SCAN": {"+2": "a hole lay in the stack's own filled states, wholly or in part", "+1": "a hole lay in the stack's own filled states, wholly or in part", "−1": "an electron lay in the stack's own empty states, wholly or in part"}}, "agreement_of_the_functionals": {"formation_energies_of_one_sign": "1 of 1"}, "run_times": ["r²SCAN relaxation in our DFT code, 7 runs (320 atoms): 90 to 616 s each on 16 vCPUs (AMD EPYC, AMD EPYC 9755, Intel Xeon).", "search of the defect's forms with the learned potential PET-MAD, 2 runs (320 atoms): 227 to 339 s each on 16 vCPUs (AMD EPYC).", "r²SCAN single point with a search for lower states in our DFT code, 2 runs (320 atoms): 120 to 157 s each on 32 vCPUs (AMD EPYC).", "r²SCAN rough single points on the proposed forms in our DFT code, 2 runs (320 atoms): 120 to 157 s each on 16 vCPUs (AMD EPYC, Intel Xeon).", "r²SCAN relaxation in our DFT code, 3 runs (320 atoms): 274 to 411 s each on 32 vCPUs (Intel Xeon).", "relaxations with a learned potential, and not DFT, 2 runs (320 atoms): 5 to 11 s each on one shared H100.", "HSE06 relaxation in our DFT code, 3 runs (320 atoms): 226 to 789 s each on 32 vCPUs (AMD EPYC).", "HSE06 single point with a search for lower states in our DFT code (320 atoms): 52 s on one H200.", "HSE06 single point with a search for lower states in our DFT code (320 atoms): 52 s on one H100.", "HISS single point with a search for lower states in our DFT code (320 atoms): 65 s on one H100.", "HISS single point with a search for lower states in our DFT code (320 atoms): 78 s on one H200.", "TASK single point with a search for lower states in our DFT code (320 atoms): 16 s on one H100.", "TASK single point with a search for lower states in our DFT code (320 atoms): 158 s on 32 vCPUs (AMD EPYC).", "HSE06 relaxation in our DFT code (640 atoms): 900 s on 60 vCPUs (AMD EPYC).", "HSE06 relaxation in our DFT code (640 atoms): 44 s on one H100."]}